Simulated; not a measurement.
{"formula": "Sr3YCr2O8", "space_group": "P1", "property": "piezoelectric response", "method": {"name": "r²SCAN+U (U = 1 eV on Cr), from the Berry phases and stresses of strained cells, the Born charges and the vibrations at Γ, at 0 K, with those charges from Berry phases, and with the electronic permittivity in HSE06, in its magnetic order", "program": "dft", "known_error": "In our tests of r²SCAN on three crystals like wurtzite, d₃₃ was 2 to 20% from the measured one, and a soft crystal's coefficients, or those whose electrons' and atoms' parts largely cancel, can be much further off; none of those tests was on a magnet."}, "notes": ["Perturbation theory here doesn't take r²SCAN with spin, so the electronic permittivity, on which k² and g rest in part, is HSE06's. In our tests HSE06's electronic permittivity was 5% below the measured one in MnO, and 7 to 25% below PBEsol+U's in four oxides.", "The coefficients are the independent ones of one domain, in Voigt's notation, with x along a and y in the plane of a and b. e is for a held strain, and d for a free crystal. Both change sign in the inverted crystal.", "The remaining notes are on the crystal's structure and ground state.", "In our tests on oxides, the gap in r²SCAN with a U missed measured ones by 0.5 eV on average, and was about as often too wide as too narrow.", "r²SCAN+U can choose the wrong magnetic order, or give one to a crystal that really has none.", "With a U, an order of the d orbitals can distort a crystal far more than it really does."], "caution": "The crystal's structure or ground state is in some doubt; see the notes after the results.", "structure": {"cell": {"a": 5.42, "b": 5.421, "c": 6.686, "alpha": 66.14, "beta": 89.57, "gamma": 88.84}, "sites": [["Sr", "1a", 0, 0, 0], ["Sr", "1a", 0.0037, 0.7144, 0.5752], ["Sr", "1a", 0.5031, 0.5035, 0.9953], ["Y", "1a", 0.476, 0.1929, 0.5604], ["Cr", "1a", 0.5024, 0.858, 0.285], ["Cr", "1a", 0.9996, 0.3604, 0.2843], ["O", "1a", 0.0506, 0.1868, 0.6073], ["O", "1a", 0.2512, 0.1206, 0.2735], ["O", "1a", 0.2572, 0.5997, 0.2906], ["O", "1a", 0.4859, 0.7374, 0.6054], ["O", "1a", 0.5169, 0.0322, 0.93], ["O", "1a", 0.7458, 0.5758, 0.3173], ["O", "1a", 0.7468, 0.1077, 0.3], ["O", "1a", 0.9875, 0.5191, 0.976]], "relaxed_in": "r²SCAN+U (U = 1 eV on Cr)", "starting_structure": "a guess, made by putting other elements into a known structure and scaling its cell"}, "values": {"largest_longitudinal_e_C_per_m2": 0.73, "largest_longitudinal_d_pC_per_N": 3.7, "largest_shear_d_pC_per_N": 6.0, "size_of_hydrostatic_d_pC_per_N": 3.0, "largest_longitudinal_g_mV_m_per_N": 20.4, "largest_thickness_coupling_k2_percent": 1.3, "largest_shear_thickness_coupling_k2_percent": 1.3, "largest_clamped_film_e31f_C_per_m2": 0.46, "largest_harvesting_figure_GPa": 1.3, "e_C_per_m2": {"e11": -0.62, "e12": -0.14, "e13": -0.22, "e14": 0.02, "e15": 0.28, "e16": -0.02, "e21": 0.0, "e22": -0.58, "e23": -0.07, "e24": 0.14, "e25": -0.05, "e26": -0.09, "e31": 0.06, "e32": -0.03, "e33": -0.02, "e34": -0.03, "e35": -0.02, "e36": 0.09}, "d_pC_per_N": {"d11": -2.9, "d12": 0.4, "d13": 0.1, "d14": 0.2, "d15": 3.8, "d16": -0.3, "d21": 0.9, "d22": -3.0, "d23": 0.4, "d24": 1.9, "d25": -0.7, "d26": -1.0, "d31": 0.4, "d32": -0.2, "d33": -0.1, "d34": -0.4, "d35": -0.3, "d36": 0.9}}, "ground_state": {"method": "r²SCAN+U", "program": "dft", "energy_above_hull_meV_per_atom": 15, "magnetic_order": "antiferromagnetic", "kind_of_order_is_decided_in_this_method": false}, "notes_on_the_results": {"notes": ["Elastic constants, with the atoms free and no field: C₁₁ = 235, C₁₂ = 81.2, C₁₃ = 94.3, C₂₂ = 231, C₂₃ = 87.3, C₃₃ = 273, C₄₄ = 79.3, C₅₅ = 79.4 and C₆₆ = 98.5 GPa, among others.", "The longitudinal e is largest in size along (x, y, z) = (−0.94, −0.06, 0.33), at +0.73 C/m². Of that, −0.04 comes from the electrons with the atoms held, and +0.77 from the atoms' shifts.", "A plate's most nearly longitudinal thickness vibration has a coupling k² of up to 1.3%, with the plate's normal along (x, y, z) = (−0.93, −0.16, 0.34). Along it, the static permittivity with the cell held is 19.3, and the stiffness against stretching is 232 GPa. A shear thickness vibration's k² is up to 1.3%, with the normal along (x, y, z) = (−0.66, 0.73, 0.14). Its motion is along (x, y, z) = (0.59, 0.64, −0.50), with an e of 0.45 C/m² in size and a stiffness at zero field of 74.2 GPa. The static permittivity along that normal is 23.8.", "In a film that its substrate holds in the plane, the transverse coefficient e₃₁,f, which is the charge on its faces for a stretch in the plane, is up to 0.46 C/m² in size, with the film's normal along (x, y, z) = (0.77, 0.00, 0.64). With that normal, e₃₁,f is −0.46 C/m² for a stretch along (x, y, z) = (−0.64, 0.07, 0.77), against −0.08 for one across that. Of the −0.46, +0.03 comes from the electrons with the atoms held, and −0.49 from the atoms' shifts. The harvesting figure e₃₁,f²/ε is up to 1.3 GPa, with the normal along (x, y, z) = (0.75, 0.10, 0.65), where the film's relative permittivity is 17.7.", "In size, the largest longitudinal d is 3.7 pC/N, along (x, y, z) = (−0.94, 0.04, 0.34). The largest voltage coefficient g of a plate with electrodes on its faces, which is d over the free crystal's permittivity, both along its normal, is 20.4 mV m/N, along (x, y, z) = (−0.91, −0.12, 0.39). The largest shear coefficient of any cut is 6.0 pC/N in size, with the field along (x, y, z) = (−0.67, 0.73, 0.11), and the shear in a plane that contains the field. The hydrostatic coefficient, which is the polarisation that an equal pressure on all sides gives, is 3.0 pC/N in size.", "For comparison, the crystal was relaxed again and calculated wholly in PBEsol, with a U of 2.8 eV on Cr. Its volume there is 1.6% smaller. Its gap on the k-mesh is then 0.32 eV. That gives a largest longitudinal e of 0.56 C/m² and d of 3.3 pC/N. That relaxation, and any run in PBEsol with phonons or Berry phases, count in this record's times, but not in its values.", "The remaining notes are on the crystal's structure and ground state.", "The crystal's relaxation began in space group Amm2 with 14 atoms in the primitive cell, and didn't keep that symmetry.", "The magnetic order is undecided, since the lowest states are too close to rank with confidence.", "The gap depends on the order: in r²SCAN+U and on the same k-points, another state, with a net moment of 1.0 μB per formula unit, has a gap that is 0.07 eV wider."]}, "run_times": {"this_property": ["r²SCAN+U finite-difference Γ-point phonons with their ground state (28 atoms, 120 k-points, spin-polarised): 1.9 h on 16 vCPUs (AMD EPYC).", "r²SCAN+U single point with Berry-phase polarisation, 98 runs (28 atoms, spin-polarised): from 75 s (150 k-points) to 10 min (252 k-points) on 16 vCPUs, summing to 4.5 h.", "HSE06 single point (28 atoms, 24 k-points, spin-polarised): 37 min on 16 vCPUs (AMD EPYC).", "HSE06 DFPT permittivity and Born charges with their ground state (28 atoms, 24 k-points, further k-points of its own for the field's response, spin-polarised): 32 min on 32 vCPUs (Intel Xeon).", "PBEsol+U single point, 9 runs (28 atoms, spin-polarised): from 21 s (36 k-points) to 90 s (144 k-points) on 16 vCPUs (AMD EPYC), summing to 6.2 min.", "PBEsol+U search for the lowest filling of the orbitals (28 atoms, 12 k-points, spin-polarised, light settings): 5.6 min on 4 vCPUs (AMD EPYC).", "PBEsol+U relaxation (28 atoms, 60 k-points, spin-polarised, 7 steps): 81 s on 16 vCPUs (AMD EPYC).", "PBEsol+U single point with band energies, 3 runs (28 atoms, 120 k-points, spin-polarised): from 60 s (bands at 15 k-points) to 2.6 min (bands at 240 k-points) on 16 vCPUs (AMD EPYC), summing to 5.3 min.", "PBEsol+U DFPT Γ-point phonons, permittivity and Born charges with their ground state (28 atoms, 120 k-points, further k-points of its own for the field's response, spin-polarised): 2.0 h on 16 vCPUs (Intel Xeon).", "PBEsol+U single point with Berry-phase polarisation, 13 runs (28 atoms, 252 k-points, spin-polarised): 99 s to 3.9 min each on 16 vCPUs, summing to 31 min.", "Together these used 173 vCPU-hours."]}}